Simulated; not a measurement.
{"formula": "Ga4BiAs3", "space_group": "Amm2", "property": "a calculation that gave no result", "of": {"calculation": "the study of a defect", "settings": {"put": "vacancy", "on": "As", "light": true}}, "method": {"name": "the study of a defect, for the crystal as relaxed in r²SCAN+rVV10", "program": "dft"}, "caution": "The crystal's structure or ground state is in some doubt; see the notes after the results.", "structure": {"cell": {"a": 4.104, "b": 8.231, "c": 11.665}, "sites": [["Ga", "2a", 0, 0, 0], ["Ga", "2a", 0, 0, 0.4841], ["Ga", "4e", 0.5, 0.2371, 0.2298], ["Bi", "2b", 0.5, 0, 0.8603], ["As", "2b", 0.5, 0, 0.3599], ["As", "4d", 0, 0.2495, 0.6109]], "relaxed_in": "r²SCAN+rVV10", "starting_structure": "a calculated one from the Alexandria database"}, "ground_state": {"method": "r²SCAN+rVV10", "program": "dft", "energy_above_hull_meV_per_atom": 61, "magnetic_order": "none"}, "notes_on_the_results": {"notes": ["The crystal has no gap in HSE06, so its defects have no levels.", "The remaining notes are on the crystal's structure and ground state.", "The ground state's bands, in r²SCAN+rVV10, touch or overlap only slightly, and that functional can close a real gap."]}, "run_times": {"this_calculation": ["r²SCAN single point, 3 runs (8 atoms): from 9 s (54 k-points) to 24 s (432 k-points) on 4 vCPUs (AMD EPYC), summing to 52 s.", "r²SCAN single point with band energies, 2 runs (8 atoms, 240 k-points): 22 s (bands at 185 k-points) and 25 s (bands at 609 k-points) on 16 vCPUs (AMD EPYC).", "r²SCAN single point with band energies, 3 runs (8 atoms, 240 k-points): from 23 s (bands at 22 k-points) to 24 s (bands at 16 k-points) on 4 vCPUs (AMD EPYC), summing to 70 s.", "HSE06 single point with band energies (8 atoms, 105 k-points, bands at 7 k-points): 2.0 min on 16 vCPUs (AMD EPYC).", "Together these used 53 vCPU-minutes."]}}